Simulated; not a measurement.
{"formula": "Hf3O3N2", "space_group": "Cm", "property": "point defect", "of": {"defect": "Mn on Hf's site", "site": ["Hf", "2a", 0.7263, 0, 0.8844]}, "method": {"name": "HSE06 supercell at one k-point, with the atoms held where r²SCAN left them after a search in PBEsol, and corrected for its size", "program": "VASP 6.6.1, with our DFT code for the band gap and the permittivities, and pydefect 0.10.1 for the correction", "known_error": "Twelve levels of V to Ni in five semiconductors, none an oxide or halide, lay 0.2 eV too near the valence band on average and up to 0.75."}, "notes": ["Only the nearest neighbours are listed, so longer bonds may be left out.", "The remaining notes are on the crystal's structure and ground state.", "The gap in r²SCAN is typically 20 to 30% too narrow, by our tests."], "caution": "Some of these results are doubtful; see the notes after them.", "values": {"host_band_gap_eV": 4.55, "stable_charges": [2, 1, 0, -1, -2], "transition_levels": [{"charges": "+2/+1", "above_valence_band_eV": 0.08, "below_conduction_band_eV": 4.47}, {"charges": "+1/0", "above_valence_band_eV": 0.9, "below_conduction_band_eV": 3.64}, {"charges": "0/-1", "above_valence_band_eV": 1.29, "below_conduction_band_eV": 3.26}, {"charges": "-1/-2", "above_valence_band_eV": 2.33, "below_conduction_band_eV": 2.22}]}, "structure": {"cell": {"a": 10.568, "b": 3.988, "c": 10.609, "beta": 90.64}, "sites": [["Hf", "2a", 0, 0, 0], ["Hf", "2a", 0.0063, 0, 0.3844], ["Hf", "2a", 0.055, 0, 0.6908], ["Hf", "2a", 0.6798, 0, 0.1912], ["Hf", "2a", 0.7188, 0, 0.4992], ["Hf", "2a", 0.7263, 0, 0.8844], ["O", "2a", 0.1095, 0, 0.1823], ["O", "2a", 0.5532, 0, 0.0202], ["O", "2a", 0.6149, 0, 0.6883], ["O", "2a", 0.8179, 0, 0.3276], ["O", "2a", 0.9054, 0, 0.8198], ["O", "2a", 0.9073, 0, 0.5551], ["N", "2a", 0.1588, 0, 0.8652], ["N", "2a", 0.1623, 0, 0.5205], ["N", "2a", 0.5637, 0, 0.3606], ["N", "2a", 0.8168, 0, 0.0552]], "relaxed_in": "r²SCAN", "starting_structure": "a calculated one from the Alexandria database"}, "ground_state": {"method": "r²SCAN", "program": "our DFT code", "energy_above_hull_meV_per_atom": 58, "magnetic_order": "none"}, "notes_on_the_results": {"notes": ["Charges from +3 to −3 were calculated, in a supercell of 80 atoms whose images lie 10.6 Å apart. There, at one mean-value k-point, away from Γ, VASP relaxed 44 defect structures with PBEsol, and then, with r²SCAN, the best at each charge that the defect held. A relaxation stops, often at its first step in the second functional, once it is predicted to gain under 4 meV more in the first or 8 meV in the second, and that gain is counted. One that runs out of steps may have up to 50 meV left. The size correction (after Kumagai and Oba) uses a static permittivity of 13 to 22 by axis. Of three sites it is on the one that is lowest at a charge of +3, by 1.24 and 2.97 eV in PBEsol. Its other charges were started only there, and on another site its levels may differ. Of the six sites that Hf has, only three were calculated.", "VASP then ran HSE06 on seven of the defect's structures and on the perfect cell, with the atoms held. Those are the states that were stable in r²SCAN or might become so, with any other spin that lay lowest in PBEsol but that neither of the two could hold, and the hybrid hasn't tested any other charge. The valence-band top is the perfect cell's highest level, moved by r²SCAN's step from its k-point to the true top, and the gap of 4.5 eV is HSE06's by our DFT code. These values leave out spin–orbit coupling, which narrows the ground state's gap by 0.02 eV.", "As the Fermi level rises through the gap, the defect's charge goes from +2 to +1, then 0, then −1, then −2. (+2/+1) lies 0.08 eV above the valence-band top and 4.47 eV below the conduction-band bottom. (+1/0) lies 0.90 eV above the valence-band top and 3.64 eV below the conduction-band bottom. (0/−1) lies 1.29 eV above the valence-band top and 3.26 eV below the conduction-band bottom. (−1/−2) lies 2.33 eV above the valence-band top and 2.22 eV below the conduction-band bottom.", "Counting from the valence-band top, the study from r²SCAN's energies, in the same gap, has (+3/+2) at 0.45 eV; (+2/+1) at 0.54 eV; (+1/0) at 1.27 eV; (0/−1) at 1.72 eV; (−1/−2) at 2.64 eV.", "At a charge of +2, with one unpaired electron and 70% of the atoms' spin on one Mn, it has 3 N at 1.72 to 1.78 Å and 1 O at 1.81 Å, where Hf had 3 O at 2.02 to 2.38 Å and 3 N at 2.04 to 2.13 Å (of which 2 O are now 2.77 to 2.90 Å away). At a charge of +1, with two unpaired electrons and 83% of the atoms' spin on one Mn, it has 3 N at 1.70 to 1.93 Å and 2 O at 1.89 to 2.42 Å, where Hf had 3 O at 2.02 to 2.38 Å and 3 N at 2.04 to 2.13 Å (of which 1 O is now 2.84 Å away). At a charge of 0, with three unpaired electrons and 90% of the atoms' spin on one Mn, it has 3 N at 1.82 to 2.03 Å and 2 O at 1.93 to 2.23 Å, where Hf had 3 O at 2.02 to 2.38 Å and 3 N at 2.04 to 2.13 Å (of which 1 O is now 2.64 Å away). At a charge of −1, with four unpaired electrons and 94% of the atoms' spin on one Mn, it has 3 N at 1.89 to 2.08 Å and 2 O at 2.06 to 2.30 Å, where Hf had 3 O at 2.02 to 2.38 Å and 3 N at 2.04 to 2.13 Å (of which 1 O is now 2.74 Å away). At a charge of −2, with five unpaired electrons and 95% of the atoms' spin on one Mn, it has 1 O at 2.07 Å and 3 N at 2.09 to 2.18 Å, where Hf had 3 O at 2.02 to 2.38 Å and 3 N at 2.04 to 2.13 Å (of which 2 O are now 2.65 Å away).", "At a charge of +3, HSE06 leaves a force of 1.2 eV/Å, net of any in the perfect cell, on an atom of a localised state that misses being stable by 0.05 eV, so that state might gain up to some tenths of an eV by relaxing.", "Where Mn has a partly filled d or f shell, its levels are less sure, since its structures and spins come from semilocal functionals, and a hybrid too can misplace such a shell. That near the valence-band top, and at so high a charge, (+2/+1) may not lie in the gap at all, given the error of the correction for the cell's size.", "HSE06 often makes so wide a gap too narrow, by a few tenths of an eV or, in the widest, by over 2 eV, so levels may lie further from one edge or both than is given, and one just inside the true gap may be missed.", "The remaining notes are on the crystal's structure and ground state.", "The crystal lies 58 meV per atom above another structure of this formula, one from our own calculations in space group Cmc2_1."]}, "run_times": {"this_property": ["Our DFT code, r²SCAN single point (16 atoms, 48 k-points): 26 s on 4 vCPUs (Intel Xeon).", "Our DFT code, HSE06 single point with band energies (16 atoms, 24 k-points, bands at 5 k-points): 3.0 min on 16 vCPUs (Intel Xeon).", "Our DFT code, r²SCAN single point with band energies (16 atoms, 96 k-points, bands at 4 k-points): 47 s on 4 vCPUs (Intel Xeon).", "Our DFT code, r²SCAN DFPT Γ-point phonons, permittivity and Born charges with their ground state (16 atoms, 48 k-points, further k-points of its own for the field's response): 94 s on 16 vCPUs (Intel Xeon).", "pydefect, finite-size charge corrections, 51 runs: 1 to 4 s each on 4 vCPUs, summing to 97 s.", "Its runs, timed or not, include those on the perfect crystal, and the semilocal search for the defect's structures."]}}